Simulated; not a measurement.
{"formula": "Ba3FeSn2O9", "space_group": "P-3m1", "property": "electric field gradients and quadrupole couplings", "method": {"name": "r²SCAN+U (U = 2.5 eV on Fe)", "program": "dft", "known_error": "In our tests on 74 crystals, none a known magnet or with a U, 83 quadrupole couplings lay typically 10% from the measured ones, but small ones can be far off, and in four salts with nearly degenerate d orbitals Fe's Mössbauer splittings were mostly 1.6 to 3 times too large."}, "notes": ["The gradients are for atoms at rest. Vzz is the tensor's principal value of largest size. A coupling is the size of eQVzz/h, for the isotope's tabulated quadrupole moment Q (Stone, IAEA, INDC(NDS)-0833, 2021). A site's number counts its element's sites in the structure's order.", "Spin–orbit coupling is left out, which can move the gradients at and beside Sn. In our tests it moved some heavy elements' by next to nothing, and Bi's in Bi₂Se₃ by over half.", "The gradients are those of the magnetic state, whose order, uneven filling of the orbitals or slight distortion can give a site a gradient or an asymmetry that the structure's symmetry forbids. Where it makes a site's atoms differ, the largest is given. An NQR line leaves out the hyperfine field of that order, which would split it.", "The remaining notes are on the crystal's structure and ground state.", "r²SCAN+U can choose the wrong magnetic order, or give one to a crystal that really has none."], "caution": "Some of these results are doubtful; see the notes after them.", "values": {"sites": {"Ba1": {"Vzz_1e21_V_per_m2": -1.15, "asymmetry": 0.0, "isotope": "137Ba", "quadrupole_coupling_size_MHz": 6.57, "highest_NQR_line_MHz": 3.28}, "Ba2": {"Vzz_1e21_V_per_m2": 0.85, "asymmetry": 0.0, "isotope": "137Ba", "quadrupole_coupling_size_MHz": 4.88, "highest_NQR_line_MHz": 2.44}, "Fe": {"Vzz_1e21_V_per_m2": 0.38, "asymmetry": 0.0}, "Sn": {"Vzz_1e21_V_per_m2": -0.89, "asymmetry": 0.0}, "O1": {"Vzz_1e21_V_per_m2": 10.9, "asymmetry": 0.03, "Vzz_axis": "towards a neighbouring Sn", "isotope": "17O", "quadrupole_coupling_size_MHz": 6.73, "highest_NQR_line_MHz": 2.02}, "O2": {"Vzz_1e21_V_per_m2": 12.5, "asymmetry": 0.01, "Vzz_axis": "along its bonds to Fe and Sn", "isotope": "17O", "quadrupole_coupling_size_MHz": 7.75, "highest_NQR_line_MHz": 2.33}}}, "structure": {"cell": {"a": 5.766, "c": 7.081}, "sites": [["Ba", "1a", 0, 0, 0], ["Ba", "2d", "1/3", "2/3", 0.3383], ["Fe", "1b", 0, 0, 0.5], ["Sn", "2d", "1/3", "2/3", 0.8301], ["O", "3e", 0.5, 0, 0], ["O", "6i", 0.1632, 0.8368, 0.6615]], "relaxed_in": "r²SCAN+U (U = 2.5 eV on Fe)", "starting_structure": "a calculated one from the Alexandria database"}, "ground_state": {"method": "r²SCAN+U", "program": "dft", "energy_above_hull_meV_per_atom": 43, "magnetic_order": "ferromagnetic"}, "notes_on_the_results": {"notes": ["By Löwdin's projections, O1's p orbital along the axis of Vzz holds 1.52 electrons, and the two across it 1.78 each on average; O2's p orbital along the axis of Vzz holds 1.49 electrons, and the two across it 1.77 each on average. These counts move charge from anions to cations, so they compare only between sites with like neighbours, and to about 0.03 electron. In our tests such counts followed large changes of a gradient, but not always those of about 10%.", "At Ba1, Ba2, Fe and Sn, a coarser mesh of k-points may change the gradient by up to a quarter, or by 0.04 × 10²¹ V/m² where it is small.", "The remaining notes are on the crystal's structure and ground state.", "The Fe ions lie on a symmetry axis and, by a rough count from the net moment, may have their d level partly filled, and no run started from a Jahn–Teller distortion that alternates from ion to ion. So r²SCAN+U could have missed a gap that needs such a distortion, or an order of the orbitals or charges.", "The electrons with a U may settle in several states, and this is the lowest that a search found in this cell.", "The ground state's Fermi level lies about 0.5 eV below a gap of about 1.7 eV, with 1 hole between them for every 15 atoms.", "The crystal comes out as a metal with its U, which suits insulators: a U favours moments, and an order of charges or orbitals that would open a gap can be missed."]}, "run_times": {"this_property": ["r²SCAN+U single point with electric field gradients, 2 runs (15 atoms, spin-polarised): 22 s (525 k-points) and 39 s (972 k-points) on 16 vCPUs (AMD EPYC).", "r²SCAN+U single point (15 atoms, 486 k-points, spin-polarised): 26 s on 16 vCPUs (AMD EPYC).", "Together these used 23 vCPU-minutes."]}}